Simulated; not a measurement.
{"formula": "Ca5(HAsO4)2(AsO4)2·4H2O", "space_group": "C2/c", "property": "spin–orbit splittings at the band edges", "method": {"name": "r²SCAN with spin–orbit coupling", "program": "dft", "known_error": "In our tests on 11 semiconductors with no atom heavier than tellurium, r²SCAN's split-off energies were typically 5% under the measured ones (in Carrier and Wei, arXiv:cond-mat/0403409), while its gaps are usually too narrow, and its spin splittings have had only one test against measurement (Sakano et al., arXiv:1205.3005)."}, "notes": ["The bands, and so the gap, were made self-consistent with spin–orbit coupling, with no atom moved.", "The crystal has an inversion, which with time reversal keeps every level twofold, so no band's spins are split.", "Coordinates of k are in the reciprocal axes of the conventional cell.", "The remaining notes are on the crystal's structure and ground state.", "The gap in r²SCAN is typically 20 to 30% too narrow, by our tests."], "structure": {"cell": {"a": 18.682, "b": 9.743, "c": 10.197, "beta": 96.46}, "sites": [["Ca", "4e", 0, 0.1057, 0.25], ["Ca", "8f", 0.1748, 0.0317, 0.8607], ["Ca", "8f", 0.1819, 0.4177, 0.8154], ["H", "8f", 0.017, 0.292, 0.01], ["H", "8f", 0.0291, 0.4728, 0.8546], ["H", "8f", 0.0616, 0.4055, 0.2723], ["H", "8f", 0.2069, 0.3613, 0.5221], ["H", "8f", 0.2345, 0.1563, 0.5783], ["As", "8f", 0.0849, 0.1839, 0.5851], ["As", "8f", 0.1579, 0.2633, 0.1237], ["O", "8f", 0.0157, 0.3039, 0.5742], ["O", "8f", 0.0724, 0.4797, 0.3369], ["O", "8f", 0.0702, 0.2746, 0.1531], ["O", "8f", 0.0747, 0.0707, 0.7041], ["O", "8f", 0.0856, 0.1088, 0.4373], ["O", "8f", 0.1624, 0.2685, 0.6326], ["O", "8f", 0.1613, 0.2426, 0.9597], ["O", "8f", 0.1987, 0.1273, 0.2025], ["O", "8f", 0.2038, 0.4068, 0.1731], ["O", "8f", 0.241, 0.4116, 0.4718]], "relaxed_in": "r²SCAN", "starting_structure": "a measured one from the Crystallography Open Database"}, "values": {"r²SCAN_gap_without_the_coupling_eV": 4.8, "r²SCAN_gap_with_the_coupling_eV": 4.81, "valence_top_at": "near k = (0.5, 0.33, 0.42)", "conduction_bottom_at": "Γ", "valence_spin_splitting_meV": 0, "valence_spin_splitting_coefficient_α_eV_Å": 0, "conduction_spin_splitting_meV": 0, "conduction_spin_splitting_coefficient_α_eV_Å": 0}, "ground_state": {"method": "r²SCAN", "program": "dft", "energy_above_hull_meV_per_atom": 0, "magnetic_order": "none"}, "notes_on_the_results": {"notes": ["Without the coupling, neither edge is a threefold level that lies clear of the other bands, so no split-off energy is given."]}, "run_times": {"this_property": ["r²SCAN+SOC single point with band energies (78 atoms, 15 k-points, with a search for the band edges over many further k-points): 2.3 min on 16 vCPUs (Intel Xeon)."]}}